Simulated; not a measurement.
{"fragment": "COOH", "formula": "CHO2", "covered_by": "O*, 12 in the cell, or 11.8 a nm²", "face": "Ru(0001)", "about": "Part of a network of reactions for the thermal atomic layer deposition of Ru on itself. The slab was cut from the crystal at rev-vdW-DF2's lattice (a = 2.711, c = 4.276 Å), and is 6.4 Å thick, with its lowest 50% of atoms held. In rev-vdW-DF2's tests of this slab with Cl, CO and an adatom, a finer k-mesh than the energies' moved an energy of adsorption by up to 0.01 eV (0.5%), a wider cell (where the site was the same) by 0.01 eV (0.6%), and more held layers by 0.07 eV (3.3%), where the percentages are of those energies' mean size.", "method": "Plane-wave PAW DFT in our DFT code. rev-vdW-DF2 made the structures and vibrations, from starts that learned potentials proposed, and r²SCAN+rVV10, optB88-vdW and RPBE are single points on those structures. optB88-vdW is close kin to rev-vdW-DF2, so their agreement shows little. RPBE has no dispersion, so it binds large fragments too weakly, to the slab and to each other. A star marks what is adsorbed. Energies are electronic, with no zero-point energy unless they say so. PET-MAD ran with D3 dispersion. The slab is Ru64, with its lowest 32 atoms held, in a cell of 1.02 nm² by 22.5 Å, with a dipole correction. Its k-mesh is 2×2 shifted for structures and 3×3 shifted for energies, which are extrapolated from a Gaussian smearing of 0.2 eV. Each energy had a search for lower electronic states. rev-vdW-DF2's also tested for a magnet, and the other methods have spin only where it found one. In a bond or a structure the slab's atoms are marked (s) and the layer's (l), and z is from the slab's highest atom under the layer alone. Atoms count as bonded within 1.22 times the sum of their covalent radii plus 0.1 Å, and hollows of different stacking aren't told apart. Wavenumbers are with the slab held still, so by the reduced mass the stretch of a bond to one of its atoms is too low, by up to about half where that atom is much the lighter. The layer is held still too, so the stretch of a heavy atom's bond to one of its light atoms can be several times too low. The layer's copies are spectators, and whatever the equation names is added to them. Every structure has that same count, which stay whole on the slab but are arranged anew, and its energy is taken against the layer alone, as its own search arranged it, which needn't be the lowest way. What is added can squeeze the spectators into the rest of a small cell, which can cost more than on a wide face at this coverage. Only a metal atom that is added, bare or in a complex, may bond to spectators, and not if one of its ligands is their like. Any other bond to one counts as another species, and so as another step. Whether such a layer would form, or last at a process's temperature, isn't tested here.", "the_layer_alone_in_rev-vdW-DF2": {"copies_by_their_bonds": {"O to 3 Ru": 12}}, "known_errors": ["Against 9 binding energies of H, O and small molecules on Ru, Rh and Ir, derived from measurements, the mean absolute error was 0.33 eV (29% of the mean size) in rev-vdW-DF2, 0.49 (43%) in r²SCAN+rVV10, 0.33 (29%) in optB88-vdW and 0.29 (25%) in RPBE. In rev-vdW-DF2, all of them were too strong. RPBE's error is mostly that of NH₃ and two alkanes, which it binds too weakly or not at all. In rev-vdW-DF2, 7 differences between them of over 0.2 eV (0.61 on average) were 25% off, and 100% had the right sign. So rev-vdW-DF2 missed our pass mark (0.2 eV and 25%, with differences under 50% off and 85% right in sign). Trends between faces are barely tested. No measured case had a halogen, a precursor or a large ligand, or was on Mo or a compound.", "That check is of clean faces. Among spectators only two values were checked, water's binding among O on Ru and CO's barrier to burning among O on Rh (with 0.44 of a layer, against the measured 0.5), and the mean absolute error was 0.18 eV (20% of the mean size) in rev-vdW-DF2, 0.33 (37%) in r²SCAN+rVV10, 0.18 (21%) in optB88-vdW and 0.27 (30%) in RPBE. These are too few for a pass.", "A lower arrangement may exist. A fragment that is no step's reactant has seldom had such a start.", "Of 161 random states and tops on covered faces, a search twice as long from another seed found one lower by over 0.1 eV for 29 (18%), by 1.12 eV at most, and only a higher one for 25. It found one for 1 of the 2 that had none.", "In 14 random cases with no spin in the narrower cells, VASP's r²SCAN+rVV10 gave the saddles' heights over their two ends within 0.008 eV of this program's on average (1.0% of their mean size), and 0.04 eV at worst."], "search": "The learned potential PET-MAD relaxed 56 starts, and then 32 changes to the lowest. Some were set aside, as it bonded to a spectator (9 starts). Another learned potential relaxed the lowest again. DFT relaxed 5 of the proposed structures.", "reaction": "2 H2O(g) + CH4(g) → COOH* + 3.5 H2(g)", "its_energy_eV": {"covered": {"rev-vdW-DF2": 1.82, "r²SCAN+rVV10": 1.84, "optB88-vdW": 1.76, "RPBE": 2.86, "range": "1.10 eV, 53% of their mean size (0.08 eV without RPBE)", "signs": "agree"}, "clean": {"rev-vdW-DF2": 1.01, "r²SCAN+rVV10": 1.11, "optB88-vdW": 0.96, "RPBE": 1.88}}, "rise_from_the_clean_face_eV": {"rev-vdW-DF2": 0.81, "r²SCAN+rVV10": 0.74, "optB88-vdW": 0.8, "RPBE": 0.98, "range": "0.24 eV, 29% of their mean size (0.07 eV without RPBE)", "signs": "agree"}, "in_rev-vdW-DF2": {"bonded": "O to 1 Ru; C to 1 Ru", "bonded_on_the_clean_face": "O to 1 Ru; C to 1 Ru", "bonds_to_the_slab_Å": {"O1–Ru(s)": [2.12], "C2–Ru(s)": [2.08]}, "own_bonds_Å": {"O1–C2": 1.26, "C2–O3": 1.31, "O3–H4": 0.99}, "bader_charge_e": -0.2, "bader_charges_e": {"O1": -1.06, "C2": 1.31, "O3": -1.07, "H4": 0.61}, "work_function_eV": {"the_layer_alone": 6.48, "with_it": 6.29}, "wavenumbers_cm-1": "61 158 193 301 370 509 669 714 1159 1284 1491 3419", "to_the_nearest_spectators_Å": ["H4–O(l) 1.90", "H4–O(l) 3.18", "O1–O(l) 3.26"], "structure_Å": "O1 0.00 0.00 1.94; C2 -1.26 0.06 1.89; O3 -1.90 0.15 3.04; H4 -2.86 0.32 2.84; Ru(s) 0.35 0.14 -0.14; Ru(s) -2.24 0.12 0.06; O(l) -3.66 0.90 1.21; O(l) -5.00 -1.39 1.22; O(l) 0.36 3.15 1.22"}, "run_times": ["a search for a fragment's layers with the learned potential PET-MAD (82 atoms): 707 s on 16 vCPUs (AMD EPYC).", "anneals by molecular dynamics, and relaxations with a learned potential, and not DFT (76 atoms): 113 s on one shared H100.", "relaxations with a learned potential, and not DFT, 2 runs (76 to 80 atoms): 1 to 2 s each on one shared H100.", "rev-vdW-DF2 relaxation of a slab in our DFT code, 9 runs (76 to 80 atoms): 34 to 271 s each on 16 vCPUs (AMD EPYC, Intel Xeon).", "rev-vdW-DF2 single point on a slab in our DFT code, with a search for lower electronic states, 3 runs (76 to 80 atoms): 17 to 623 s each on 16 vCPUs (AMD EPYC, Intel Xeon).", "a search for a fragment's poses with the learned potential PET-MAD (68 atoms): 152 s on 16 vCPUs (AMD EPYC).", "a search for a fragment's poses among spectators with the learned potential PET-MAD (80 atoms): 172 s on 16 vCPUs (AMD EPYC).", "r²SCAN+rVV10 single point on a slab in our DFT code, with a search for lower electronic states, 2 runs (76 to 80 atoms): 132 to 152 s each on 16 vCPUs (AMD EPYC).", "optB88-vdW single point on a slab in our DFT code, with a search for lower electronic states, 2 runs (76 to 80 atoms): 44 to 70 s each on 16 vCPUs (AMD EPYC, Intel Xeon).", "RPBE single point on a slab in our DFT code, with a search for lower electronic states, 2 runs (76 to 80 atoms): 33 to 81 s each on 16 vCPUs (AMD EPYC, Intel Xeon).", "rev-vdW-DF2 force constants of an adsorbate by finite differences in our DFT code (80 atoms): 534 s on 16 vCPUs (Intel Xeon)."]}